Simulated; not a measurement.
{"material": "Pd₇Ga₃ with Fe on 6 of 14 Pd sites", "family": "alloyed compounds of solder joints and wire bonds", "design": {"compound": "Pd7Ga3", "pad_additive": "Fe", "pad_percent": 40, "solder_additive": "none", "solder_percent": 10}, "formula": "Pd4Fe3Ga3", "started_from": "a structure of the plain compound from a list of calculated crystals, which a learned potential may have relaxed", "space_group_of_that_start": "C2/m", "method": "r²SCAN, at 0 K, with the cell and atoms relaxed and without spin–orbit coupling", "check_against_measurements": {"summary": "For plain compounds the change of volume passed its check against diffraction, where differences between two missed by 1.6 percentage points (root mean square, 106 crystals), or 2.1 for those of Fe and Co (19). So did an additive's effect on it in alloys without Fe or Co, missing by 0.8 in 10 series. The heat was compared with calorimetry on 52 crystals, and on 11 additions, whose effects it missed by 3.7 kJ for each mole of atoms, against a bar of 2.5, and the energy above rivals is unchecked.", "properties": {"change of volume": {"bar": "missed, with an error in an additive's effect of 1.01 percentage points in alloys with Fe or Co, the only ones that missed, against a bar of 1 and 1.7 for predicting no change", "least_change_taken_as_resolved": "2.2 percentage points"}, "heat of reaction": {"bar": "missed, with an error in a change of 11 kJ for each mole of atoms, against a bar of 8 and 27 for predicting no change", "least_change_taken_as_resolved": "11.1 kJ/mol of atoms"}}}, "warnings": "The compound is in the lowest of the ordered structures that were tried, which isn't always the one that is known, and it may form only when hot or under pressure. Most measured compounds of Cu, Ni, Fe and Co give out more heat than is calculated, so a positive heat needn't mean that one doesn't form. The rivals are the elements and a list of binary compounds, calculated in the same way, with no solid solutions or ternary compounds. Phonons aren't tested.", "volume_change_on_forming_from_the_solid_elements_percent": -8.91, "heat_of_formation_kJ_per_mole_of_atoms": -32.24, "energy_above_its_rivals_kJ_per_mole_of_atoms": 12.32, "rivals_lowest_mixture_by_shares_of_the_atoms": {"Fe": 0.3, "Pd2Ga": 0.3, "PdGa": 0.4}, "largest_move_of_an_atom_on_relaxing_angstrom": 0.49, "largest_strain_of_the_cells_shape_percent": 3.0, "passes_the_test_of_stability": false, "test_of_stability": "On relaxing, no atom moves by over 0.6 Å and the cell's shape strains by at most 12%. The crystal also lies at most 5 kJ for each mole of atoms above its rivals, or, if the compound without additives already lies above its own rivals, at most 5 kJ more than that.", "volume_cubic_angstrom_per_atom": 13.897, "density_g_per_cm3": 9.588, "structure_before_relaxing": {"cell_angstrom": [[6.5977, 0.0, 0.0], [1.8916, 6.3208, 0.0], [2.5408, -0.5644, 6.36]], "symbols": ["Ga", "Ga", "Ga", "Fe", "Pd", "Pd", "Fe", "Pd", "Pd", "Fe", "Ga", "Ga", "Ga", "Fe", "Pd", "Pd", "Pd", "Fe", "Fe", "Pd"], "fractional_positions": [[0.25, 0.25, -0.0], [0.67663, 0.48554, 0.61782], [0.82337, 0.01446, 0.38218], [0.5, 0.5, 0.0], [0.42247, 0.21619, 0.58743], [0.07753, 0.28381, 0.41257], [0.74513, 0.37021, 0.25015], [0.75487, 0.12979, 0.74985], [0.53051, 0.1129, 0.16479], [0.96949, 0.3871, 0.83521], [0.75, 0.75, 0.0], [0.17663, 0.98554, 0.61782], [0.32337, 0.51446, 0.38218], [0.0, 0.0, 0.0], [0.92247, 0.71619, 0.58743], [0.57753, 0.78381, 0.41257], [0.24513, 0.87021, 0.25015], [0.25487, 0.62979, 0.74985], [0.03051, 0.6129, 0.16479], [0.46949, 0.8871, 0.83521]]}, "structure_after_relaxing": {"cell_angstrom": [[6.5973, -0.0186, -0.0839], [1.8733, 6.359, -0.0756], [2.4607, -0.6275, 6.5935]], "symbols": ["Ga", "Ga", "Ga", "Fe", "Pd", "Pd", "Fe", "Pd", "Pd", "Fe", "Ga", "Ga", "Ga", "Fe", "Pd", "Pd", "Pd", "Fe", "Fe", "Pd"], "fractional_positions": [[0.2572, 0.2381, 0.00555], [0.65822, 0.47942, 0.61295], [0.82231, 0.033, 0.39289], [0.5, 0.5, 0.0], [0.40152, 0.22742, 0.60879], [0.06665, 0.28967, 0.41335], [0.7964, 0.38568, 0.18731], [0.74336, 0.12502, 0.77178], [0.54583, 0.13955, 0.18507], [0.9586, 0.37949, 0.83057], [0.7428, 0.7619, -0.00555], [0.17769, 0.967, 0.60711], [0.34178, 0.52058, 0.38705], [0.0, 0.0, 0.0], [0.93335, 0.71033, 0.58665], [0.59848, 0.77258, 0.39121], [0.25664, 0.87498, 0.22822], [0.2036, 0.61432, 0.81269], [0.0414, 0.62051, 0.16943], [0.45417, 0.86045, 0.81493]]}, "additives_sites": "One ordered arrangement, the lowest that the learned potential PET-MAD found on relaxing candidates. It also gave the starting volume.", "moments_from_a_parallel_start_bohr_magnetons": [-0.08, -0.05, -0.04, 2.85, 0.02, 0.04, 2.82, 0.05, 0.07, 2.95, -0.08, -0.04, -0.05, 2.85, 0.04, 0.02, 0.05, 2.82, 2.95, 0.07], "unused_percentage": "Where the design's additive is \"none\", nothing is added, and the percentage beside it has no effect.", "run_times": ["search of arrangements with the learned potential PET-MAD (20 atoms): 134 s on 16 vCPUs (AMD EPYC).", "r²SCAN relaxation of the cell, 2 runs (20 atoms): 834 to 2,747 s each on 16 vCPUs (AMD EPYC, Intel Xeon).", "r²SCAN relaxation of the cell, 2 runs (20 atoms): 639 to 1,238 s each on 60 vCPUs (AMD EPYC)."]}